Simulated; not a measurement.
{"formula": "Sm3InS6", "space_group": "Pnnm", "property": "relaxed structure and formation energy", "method": {"name": "r²SCAN", "program": "our DFT code", "known_error": "On compounds of trivalent lanthanides with 4f in the core in our tests, it missed measured volumes by 1.5% and five formation enthalpies by 0.1 eV per atom on average. Its competing phases and elements may have used any of our builds. Put on one zero, their energies agreed within 0.13 meV per atom in nine of ten, but about one magnetic run in fifty ended in another state."}, "notes": ["A learned potential took the relaxation's first steps, and DFT finished it. No distortion of lower symmetry was looked for, except any that an order of spins or orbitals brings, so the crystal may be unstable against one.", "The hull is built from a list of measured and predicted phases of these elements, in the same method. Most of those were relaxed by a learned potential and then loosely by DFT, which in a few left the potential's cell as it was.", "A label such as Sm1 counts that element's sites, in the structure's order.", "Sm is calculated as trivalent, with its 4f electrons held in the core, so their moment and levels are left out. Its PAW file is pslibrary's, regenerated with an added f projector that was set by agreement with VASP.", "Holding 4f in the core leaves false steps in formation energy from one lanthanide to the next. The energy above the hull mostly cancels these steps. A frozen 4f shell overstates the lanthanides' contraction. In our r²SCAN tests against measured cells, insulators' volumes were typically 2% too large with Pr or Nd and 1 to 2% too small with Dy to Tm, against 0.5% too large with Y, La or Lu. Sm's empty 4f level may really lie below the conduction band, and narrow the gap.", "The gap in r²SCAN is typically 20 to 30% too narrow, by our tests."], "caution": "Some of these results are doubtful; see the notes after them.", "structure": {"cell": {"a": 13.71, "b": 16.648, "c": 3.918}, "sites": [["Sm", "4g", 0.2482, 0.106, 0], ["Sm", "4g", 0.3111, 0.8539, 0], ["Sm", "4g", 0.4597, 0.2769, 0], ["In", "2a", 0, 0, 0], ["In", "2c", 0, 0.5, 0], ["S", "4g", 0.1114, 0.2528, 0], ["S", "4g", 0.1121, 0.8851, 0], ["S", "4g", 0.182, 0.7135, 0], ["S", "4g", 0.1896, 0.4801, 0], ["S", "4g", 0.4054, 0.5839, 0], ["S", "4g", 0.4794, 0.1034, 0]], "relaxed_in": "r²SCAN", "before_relaxation": {"source": "a calculated one from the Materials Project", "space_group": "P2_12_12", "cell": {"a": 13.725, "b": 16.76, "c": 3.955}, "sites": [["Sm", "4c", 0.037, 0.2217, 0.2453], ["Sm", "4c", 0.1903, 0.6436, 0.2467], ["Sm", "4c", 0.2475, 0.3904, 0.239], ["In", "2a", 0, 0, 0.9044], ["In", "2b", 0, 0.5, 0.7464], ["S", "4c", 0.0203, 0.3951, 0.2462], ["S", "4c", 0.1032, 0.9091, 0.2688], ["S", "4c", 0.1085, 0.1113, 0.7449], ["S", "4c", 0.1139, 0.7445, 0.7479], ["S", "4c", 0.1783, 0.2824, 0.7421], ["S", "4c", 0.1898, 0.518, 0.7461]]}}, "values": {"formation_energy_eV_per_atom": -2.008, "energy_above_hull_meV_per_atom": 0, "band_gap_eV": 1.28, "gap_is_direct": true, "least_direct_gap_eV": 1.28, "density_g_per_cm3": 5.63, "volume_Å3_per_atom": 22.36, "magnetic_order_without_4f_moments": "none", "dimensions_of_bonding": 3, "is_polar": false, "nearest_neighbours_Å": {"In–S": 2.45, "Sm–S": 2.78}, "neighbours": {"Sm1": "8 S at 2.82 to 3.17 Å", "Sm2": "7 S at 2.78 to 2.96 Å", "Sm3": "8 S at 2.84 to 2.96 Å", "In1 and In2": "6 S at 2.45 to 2.73 Å", "S1 and S3": "5 Sm at 2.79 to 3.08 Å", "S2": "1 In at 2.45 Å and 3 Sm (1 at 2.78 and 2 at 2.84 Å)", "S4": "1 In at 2.62 Å and 4 Sm (2 at 2.87 and 2 at 2.99 Å)", "S5 and S6": "2 In at 2.62 to 2.73 Å and 3 Sm at 2.90 to 3.17 Å"}, "shortest_distances_of_other_pairs_Å": {"Sm–Sm": 3.82, "Sm–In": 3.83, "In–In": 3.92}, "lowest_mixture_of_other_formulas": [{"formula": "Sm2S3", "space_group": "Pnma", "share_of_atoms": 0.75, "formation_energy_eV_per_atom": -2.403, "structure_is_from": "the Materials Project"}, {"formula": "In2S3", "space_group": "I4_1/amd", "share_of_atoms": 0.25, "formation_energy_eV_per_atom": -0.767, "structure_is_from": "the Materials Project"}], "energy_above_that_mixture_meV_per_atom": -14}, "measured": ["Measured at an unlisted temperature: a = 13.632 Å, b = 16.513 Å and c = 3.901 Å (Messain et al., Acta Crystallographica B 33, 2540, 1977; COD 2106396). The relaxed volume is 1.8% larger. In the measured cell, the relaxed fractional coordinates put every atom within 0.03 Å of its measured place.", "Measured: volume 21.95 Å³/atom (diffraction)."], "notes_on_the_results": {"notes": ["The crystal's relaxation moved far from the starting structure.", "The crystal's relaxation began in space group P2_12_12 with 40 atoms in the primitive cell, and ended within 0.03 Å of the higher symmetry of space group Pnnm.", "Through its 8 S, Sm1 shares faces with 3 Sm, edges with 5 Sm and 3 In, and corners with 5 Sm and 2 In. Through its 7 S, Sm2 shares a face with 1 Sm, edges with 7 Sm and 2 In, and corners with 5 Sm and 1 In. Through its 8 S, Sm3 shares faces with 4 Sm, edges with 4 Sm and 2 In, and corners with 4 Sm and 2 In. Through its 6 S, In1 shares edges with 6 Sm and 2 In, and corners with 6 Sm. Through its 6 S, In2 shares edges with 8 Sm and 2 In, and corners with 4 Sm.", "The formation energy is relative to rhombohedral Sm, tetragonal In and orthorhombic S₈.", "No other structure of this formula was found to lie lower.", "The relaxed crystal is itself among the listed phases, one from the Materials Project, and the Materials Project or the COD lists a sample in its space group.", "No moments survive from a start with parallel spins.", "The band gap is direct, at Γ."]}, "run_times": {"relaxation_and_ground_state": ["The learned potential PET-OMat, first guess at the structure, which DFT may not use (40 atoms): 8 s on 4 vCPUs (Intel Xeon).", "Our DFT code, r²SCAN single point (40 atoms, 12 k-points, spin-polarised): 36 s on 16 vCPUs (AMD EPYC).", "Our DFT code, r²SCAN relaxation, 3 runs (40 atoms): from 20 s (12 k-points, 6 steps) to 34 s (60 k-points, 2 steps) on 16 vCPUs (AMD EPYC), summing to 79 s.", "Our DFT code, r²SCAN single point with band energies, 2 runs (40 atoms, 12 k-points): 22 s (bands at 13 k-points) and 31 s (bands at 34 k-points) on 16 vCPUs (AMD EPYC).", "Together these used 45 vCPU-minutes."]}}